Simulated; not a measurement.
{"formula": "RbTiO(PO4)", "space_group": "Pna2_1", "property": "the elastic constants, and the bulk, shear and Young's moduli", "method": {"name": "small strains, starting from the crystal as relaxed in LAK", "program": "VASP 6.6.1", "run_in": "LAK", "as_run": ["VASP strained the relaxed crystal, in LAK."], "in_general": "The cell is strained slightly along each independent direction, its atoms are relaxed, and the elastic constants are read from the stresses, in the ground state's own method and magnetic order. The moduli are Hill's means for a dense polycrystal at 0 K. They say how a perfect crystal gives at first, and nothing of when it yields or breaks. Our DFT code, VASP or ABINIT gives the forces and stresses, and our own scripts fit the constants to them. Outside our DFT code they also relax the atoms, and they correct VASP's stress for its cutoff."}, "notes": ["VASP strained the relaxed crystal, in LAK."], "structure": {"cell": {"a": 13.012, "b": 6.534, "c": 10.577}, "sites": [["Rb", "4a", 0.1057, 0.1912, 0], ["Rb", "4a", 0.1156, 0.7835, 0.2484], ["Ti", "4a", 0.1287, 0.4986, 0.5696], ["Ti", "4a", 0.2469, 0.7637, 0.8186], ["P", "4a", 0.0002, 0.3345, 0.3138], ["P", "4a", 0.1796, 0.0026, 0.5609], ["O", "4a", 0.0135, 0.4798, 0.4253], ["O", "4a", 0.0142, 0.5394, 0.6912], ["O", "4a", 0.0947, 0.8042, 0.8351], ["O", "4a", 0.0972, 0.2029, 0.293], ["O", "4a", 0.1129, 0.1912, 0.5892], ["O", "4a", 0.1136, 0.8142, 0.5312], ["O", "4a", 0.221, 0.461, 0.4307], ["O", "4a", 0.2236, 0.5495, 0.6842], ["O", "4a", 0.2492, 0.4601, 0.1743], ["O", "4a", 0.2495, 0.5431, 0.9459]], "relaxed_in": "LAK", "starting_structure": "a measured one from the Crystallography Open Database"}, "values": {"bulk_modulus_in_GPa": 91, "shear_modulus_in_GPa": 55, "Young's_modulus_in_GPa": 138}, "notes_on_the_results": {"notes": ["Elastic constants in GPa (atoms relaxed under strains of about 1%, x along a and y in the plane of a and b): C₁₁ = 170, C₁₂ = 46.6, C₁₃ = 50.5, C₂₂ = 165, C₂₃ = 60.2, C₃₃ = 170, C₄₄ = 57.3, C₅₅ = 56.2, C₆₆ = 47.5.", "A polycrystal, by Hill's mean: bulk modulus 91.0 GPa, shear modulus 55.2 GPa, Young's modulus 138 GPa, Poisson's ratio 0.25."]}, "run_times": {"this_calculation": ["The learned potential PET-OMat, finite-difference Hessian to precondition DFT's relaxation, 7 runs (64 atoms): 26 to 51 s each on 4 vCPUs (AMD EPYC), summing to 5.5 min.", "VASP, LAK relaxation in a fixed cell for the elastic constants, 6 runs (64 atoms, 24 k-points): from 94 min (7 steps) to 3.2 h (12 steps) on 32 vCPUs, summing to 15 h.", "VASP, LAK relaxation in a fixed cell for the elastic constants (64 atoms, 24 k-points, 3 steps): 84 min on 16 vCPUs (AMD EPYC).", "Together these used 509 vCPU-hours."]}}